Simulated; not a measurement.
{"formula": "Ra2SrOsO6", "space_group": "I4/m", "property": "electric field gradients and quadrupole couplings", "method": {"name": "r²SCAN", "program": "dft", "known_error": "In our tests on 74 crystals, none a known magnet or with a U, 83 quadrupole couplings lay typically 10% from the measured ones, but small ones can be far off, and in four salts with nearly degenerate d orbitals Fe's Mössbauer splittings were mostly 1.6 to 3 times too large."}, "notes": ["The gradients are for atoms at rest. Vzz is the tensor's principal value of largest size. A coupling is the size of eQVzz/h, for the isotope's tabulated quadrupole moment Q (Stone, IAEA, INDC(NDS)-0833, 2021). A site's number counts its element's sites in the structure's order.", "Spin–orbit coupling is left out, which can move the gradients at and beside Os. In our tests it moved some heavy elements' by next to nothing, and Bi's in Bi₂Se₃ by over half.", "We haven't compared a gradient at Ra with measurement, so the known error doesn't cover it.", "The gradients are those of the magnetic state, whose order, uneven filling of the orbitals or slight distortion can give a site a gradient or an asymmetry that the structure's symmetry forbids. Where it makes a site's atoms differ, the largest is given. An NQR line leaves out the hyperfine field of that order, which would split it.", "The remaining notes are on the crystal's structure and ground state.", "Nearly all the compounds of Ra from which the hull is built are copies of like elements' compounds, so a missing competing phase is likelier than usual.", "Without a U, r²SCAN can turn an insulating oxide or halide with moments into a metal.", "The magnetic orders were compared without spin–orbit coupling, which is strong on Os, and can change which is lowest.", "r²SCAN can give a metal moments that are too large, or that the real one lacks, and can choose the wrong order."], "caution": "Some of these results are doubtful; see the notes after them.", "structure": {"cell": {"a": 6.116, "c": 8.649}, "sites": [["Ra", "4d", 0, 0.5, 0.25], ["Sr", "2a", 0, 0, 0], ["Os", "2b", 0, 0, 0.5], ["O", "4e", 0, 0, 0.2778], ["O", "8h", 0.2754, 0.2801, 0]], "relaxed_in": "r²SCAN", "starting_structure": "a guess, made by putting other elements into another crystal's structure, with its cell estimated from like compounds, by learned potentials and a fit to DFT's volumes"}, "values": {"sites": {"Ra": {"Vzz_1e21_V_per_m2": -2.31, "asymmetry": 0.09}, "Sr": {"Vzz_1e21_V_per_m2": -0.58, "asymmetry": 0.03, "isotope": "87Sr", "quadrupole_coupling_size_MHz": 4.29, "highest_NQR_line_MHz": 0.714}, "Os": {"Vzz_1e21_V_per_m2": null}, "O1": {"Vzz_1e21_V_per_m2": 3.33, "asymmetry": 0.44, "Vzz_axis": "along c (towards a neighbouring Os)", "isotope": "17O", "quadrupole_coupling_size_MHz": 2.06, "highest_NQR_line_MHz": 0.597}, "O2": {"Vzz_1e21_V_per_m2": 3.34, "asymmetry": 0.43, "Vzz_axis": "at right angles to c (towards a neighbouring Os)", "isotope": "17O", "quadrupole_coupling_size_MHz": 2.07, "highest_NQR_line_MHz": 0.6}}}, "ground_state": {"method": "r²SCAN", "program": "dft", "energy_above_hull_meV_per_atom": 0, "magnetic_order": "antiferromagnetic"}, "notes_on_the_results": {"notes": ["In 10²¹ V/m², Vzz comes out as −11.4 (asymmetry 0.03) at Os. That isn't given as a value, since this run lacks the harder PAW data that we use for that element.", "By Löwdin's projections, O1's p orbital along the axis of Vzz holds 1.58 electrons, and the two across it 1.67 each on average; O2's p orbital along the axis of Vzz holds 1.58 electrons, and the two across it 1.67 each on average. These counts move charge from anions to cations, so they compare only between sites with like neighbours, and to about 0.03 electron. In our tests an imbalance of under 0.2 electron followed the gradient poorly.", "At Ra and Sr, a coarser mesh of k-points may change the gradient by up to a quarter, or by 0.04 × 10²¹ V/m² where it is small.", "The remaining notes are on the crystal's structure and ground state.", "The crystal's structure is within 0.1 Å of space group Fm-3m.", "In its magnetic order, a distortion strains the crystal by up to 0.2% and shifts atoms by up to 0.02 Å, which is averaged out in the structure that is given.", "Spin–orbit coupling takes the ground state's density of states at the Fermi level from 0.55 to 0.41 per eV per atom."]}, "run_times": {"this_property": ["r²SCAN single point with electric field gradients, 2 runs (20 atoms, spin-polarised): 82 s (256 k-points) and 2.7 min (648 k-points) on 16 vCPUs (Intel Xeon).", "r²SCAN single point (20 atoms, 256 k-points, spin-polarised): 1.8 min on 16 vCPUs (Intel Xeon).", "Together these used 93 vCPU-minutes."]}}